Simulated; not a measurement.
{"material": "amorphous B₀.₇Ca₀.₃O₁.₃₅ on GaN", "family": "amorphous insulators on GaN and silicon carbide", "design": {"channel": "GaN", "host": "B", "guest": "Ca", "share": 0.3, "nitrogen": 0}, "what": "one periodic stack of amorphous B₀.₇Ca₀.₃O₁.₃₅ and GaN(0001), with two interfaces", "formula": "Ca17Ga120B40H18N120O86", "method": "Quenched from the melt with the learned potential PET-MAD, and partly relaxed in r²SCAN with the channel's inner planes held. The barriers use this stack's line-up, HSE06 edges for the channel, and dielectric-dependent PBE0 edges for the vibrating glass. The channel is two mirrored halves, whose backs are capped with hydrogen and face each other across a gap.", "check_against_measurements": {"summary": "Barriers for holes were compared with 18 photoemission values from three groups, mostly of simple oxides on GaN. A change of insulator within one group's values was 0.63 eV off, against 1.03 eV for predicting no change, but among the metal oxides alone it was hardly better than predicting no change. Barriers for electrons failed the same check (1.6 eV off, no better than no change), and oxynitrides, the interface's own dipole and the other properties are unchecked.", "properties": {"barrier for holes": {"bar": "missed, with an error in a change of 0.63 eV, where 0.5 was allowed and predicting no change gives 1.03", "least_change_taken_as_resolved": "0.65 eV"}}, "failed": {"barrier for electrons": "an error in a change of 1.63 eV, against a bar of 0.50 and 1.60 for predicting no change"}}, "known_limit": "Against 12 measured cases on GaN and SiC, ten of this method's conduction edges were within about 0.8 eV, as often high as low. MgO's was about 3 eV too low, and that of an oxide of Al and Ti 1.5 eV too high. So a change in the barrier for electrons between insulators was no better than predicting none.", "caveats": ["By our own rule, a cell is partly crystallised if its cations' strongest Bragg peak is over half a perfect crystal's. Glassy ones have 0.15 to 0.4 of it, and some lie between.", "The hybrid's gaps of these glasses can miss those of real films by about 2 eV either way. Silica's is 9.9 eV against a measured 8.9 (Afanas'ev and Stesmans, 2000), and MgO's barriers on GaN are 2.3 eV for holes and 0.1 for electrons, against a measured 1.2 and 2.8 (Supardan and colleagues, 2019)."], "quench_ps": 13.8, "partly_crystallised": false, "strongest_bragg_peak_of_the_cations": 0.125, "barriers_ev": {"electrons": 4.346, "holes": 0.789}, "r2scan_gap_at_one_k_point_ev": 0.825, "largest_force_left_ev_angstrom": 0.292, "structure_from_learned_potential": {"lattice_angstrom": [[9.567, 5.524, 0.0], [-9.567, 5.524, 0.0], [0.0, 0.0, 51.343]], "sites_fractional": [["Ga", 0.9917, 0.4903, 0.5492], ["Ga", 0.1723, 0.8309, 0.5469], ["Ga", 0.0067, 0.0037, 0.5455], ["Ga", 0.1726, 0.3465, 0.5481], ["Ga", 0.3406, 0.6672, 0.5447], ["Ga", 0.3347, 0.1664, 0.5478], ["Ga", 0.4998, 0.495, 0.5457], ["Ga", 0.6687, 0.8318, 0.5414], ["Ga", 0.4985, 0.9976, 0.5462], ["Ga", 0.6673, 0.3332, 0.5469], ["Ga", 0.8353, 0.6692, 0.5464], ["Ga", 0.8297, 0.1605, 0.5449], ["N", 0.1639, 0.6577, 0.5356], ["N", 0.3336, 0.0006, 0.5336], ["N", 0.1709, 0.1751, 0.5357], ["N", 0.3378, 0.4998, 0.5326], ["N", 0.5038, 0.8355, 0.5328], ["N", 0.5008, 0.3287, 0.534], ["N", 0.6661, 0.6628, 0.5333], ["N", 0.8377, 0.9978, 0.5318], ["N", 0.6651, 0.1643, 0.534], ["N", 0.8344, 0.5024, 0.5346], ["N", 0.0055, 0.8348, 0.535], ["N", 0.9982, 0.3292, 0.5349], ["Ga", 0.1652, 0.6647, 0.4967], ["Ga", 0.3333, 0.0006, 0.496], ["Ga", 0.1681, 0.1689, 0.4967], ["Ga", 0.3337, 0.4992, 0.4954], ["Ga", 0.4998, 0.834, 0.4949], ["Ga", 0.5, 0.332, 0.4961], ["Ga", 0.6663, 0.6648, 0.4952], ["Ga", 0.8347, 0.0007, 0.4946], ["Ga", 0.6661, 0.1663, 0.496], ["Ga", 0.8338, 0.5001, 0.4964], ["Ga", 0.001, 0.8335, 0.4962], ["Ga", 0.0005, 0.3334, 0.4965], ["N", 0.0, 0.5, 0.4834], ["N", 0.1667, 0.8333, 0.4834], ["N", 0.0, 0.0, 0.4834], ["N", 0.1667, 0.3333, 0.4834], ["N", 0.3333, 0.6667, 0.4834], ["N", 0.3333, 0.1667, 0.4834], ["N", 0.5, 0.5, 0.4834], ["N", 0.6667, 0.8333, 0.4834], ["N", 0.5, 0.0, 0.4834], ["N", 0.6667, 0.3333, 0.4834], ["N", 0.8333, 0.6667, 0.4834], ["N", 0.8333, 0.1667, 0.4834], ["Ga", 0.0, 0.5, 0.4453], ["Ga", 0.1667, 0.8333, 0.4453], ["Ga", 0.0, 0.0, 0.4453], ["Ga", 0.1667, 0.3333, 0.4453], ["Ga", 0.3333, 0.6667, 0.4453], ["Ga", 0.3333, 0.1667, 0.4453], ["Ga", 0.5, 0.5, 0.4453], ["Ga", 0.6667, 0.8333, 0.4453], ["Ga", 0.5, 0.0, 0.4453], ["Ga", 0.6667, 0.3333, 0.4453], ["Ga", 0.8333, 0.6667, 0.4453], ["Ga", 0.8333, 0.1667, 0.4453], ["N", 0.1667, 0.6667, 0.4328], ["N", 0.3333, 1.0, 0.4328], ["N", 0.1667, 0.1667, 0.4328], ["N", 0.3333, 0.5, 0.4328], ["N", 0.5, 0.8333, 0.4328], ["N", 0.5, 0.3333, 0.4328], ["N", 0.6667, 0.6667, 0.4328], ["N", 0.8333, 1.0, 0.4328], ["N", 0.6667, 0.1667, 0.4328], ["N", 0.8333, 0.5, 0.4328], ["N", 0.0, 0.8333, 0.4328], ["N", 1.0, 0.3333, 0.4328], ["Ga", 0.1667, 0.6667, 0.3947], ["Ga", 0.3333, 1.0, 0.3947], ["Ga", 0.1667, 0.1667, 0.3947], ["Ga", 0.3333, 0.5, 0.3947], ["Ga", 0.5, 0.8333, 0.3947], ["Ga", 0.5, 0.3333, 0.3947], ["Ga", 0.6667, 0.6667, 0.3947], ["Ga", 0.8333, 1.0, 0.3947], ["Ga", 0.6667, 0.1667, 0.3947], ["Ga", 0.8333, 0.5, 0.3947], ["Ga", 0.0, 0.8333, 0.3947], ["Ga", 1.0, 0.3333, 0.3947], ["N", 0.0, 0.5, 0.3823], ["N", 0.1667, 0.8333, 0.3823], ["N", 0.0, 0.0, 0.3823], ["N", 0.1667, 0.3333, 0.3823], ["N", 0.3333, 0.6667, 0.3823], ["N", 0.3333, 0.1667, 0.3823], ["N", 0.5, 0.5, 0.3823], ["N", 0.6667, 0.8333, 0.3823], ["N", 0.5, 0.0, 0.3823], ["N", 0.6667, 0.3333, 0.3823], ["N", 0.8333, 0.6667, 0.3823], ["N", 0.8333, 0.1667, 0.3823], ["Ga", 0.0, 0.5, 0.3441], ["Ga", 0.1667, 0.8333, 0.3441], ["Ga", 0.0, 0.0, 0.3441], ["Ga", 0.1667, 0.3333, 0.3441], ["Ga", 0.3333, 0.6667, 0.3441], ["Ga", 0.3333, 0.1667, 0.3441], ["Ga", 0.5, 0.5, 0.3441], ["Ga", 0.6667, 0.8333, 0.3441], ["Ga", 0.5, 0.0, 0.3441], ["Ga", 0.6667, 0.3333, 0.3441], ["Ga", 0.8333, 0.6667, 0.3441], ["Ga", 0.8333, 0.1667, 0.3441], ["N", 0.1667, 0.6667, 0.3317], ["N", 0.3333, 1.0, 0.3317], ["N", 0.1667, 0.1667, 0.3317], ["N", 0.3333, 0.5, 0.3317], ["N", 0.5, 0.8333, 0.3317], ["N", 0.5, 0.3333, 0.3317], ["N", 0.6667, 0.6667, 0.3317], ["N", 0.8333, 1.0, 0.3317], ["N", 0.6667, 0.1667, 0.3317], ["N", 0.8333, 0.5, 0.3317], ["N", 0.0, 0.8333, 0.3317], ["N", 1.0, 0.3333, 0.3317], ["H", 0.3333, 1.0, 0.3118], ["H", 0.1667, 0.1667, 0.3118], ["H", 0.3333, 0.5, 0.3118], ["H", 0.5, 0.8333, 0.3118], ["H", 0.6667, 0.6667, 0.3118], ["H", 0.6667, 0.1667, 0.3118], ["H", 0.8333, 0.5, 0.3118], ["H", 0.0, 0.8333, 0.3118], ["H", 1.0, 0.3333, 0.3118], ["Ga", 0.0063, 0.5016, 0.9995], ["Ga", 0.1659, 0.8361, 0.0001], ["Ga", 0.9922, 0.001, 0.0011], ["Ga", 0.1709, 0.3354, 0.0009], ["Ga", 0.3291, 0.667, 0.001], ["Ga", 0.3333, 0.1647, 0.0021], ["Ga", 0.4953, 0.5023, 0.0005], ["Ga", 0.6671, 0.8357, 0.0013], ["Ga", 0.5051, 0.0013, 0.0006], ["Ga", 0.6686, 0.3376, 0.9997], ["Ga", 0.8306, 0.6634, 0.9989], ["Ga", 0.8285, 0.1669, 0.0015], ["N", 0.1644, 0.6709, 0.0129], ["N", 0.3354, 0.9986, 0.0125], ["N", 0.1645, 0.1634, 0.0125], ["N", 0.3322, 0.5036, 0.0139], ["N", 0.4983, 0.8306, 0.0127], ["N", 0.4992, 0.3346, 0.0119], ["N", 0.6669, 0.6651, 0.0118], ["N", 0.8291, 0.0024, 0.0143], ["N", 0.664, 0.1722, 0.0135], ["N", 0.8384, 0.5028, 0.0115], ["N", 0.9949, 0.8315, 0.0114], ["N", 0.0012, 0.3325, 0.012], ["Ga", 0.1663, 0.6671, 0.0507], ["Ga", 0.3339, 0.9993, 0.0508], ["Ga", 0.1661, 0.1662, 0.0508], ["Ga", 0.3334, 0.5007, 0.0512], ["Ga", 0.4997, 0.8327, 0.0508], ["Ga", 0.5005, 0.3337, 0.0505], ["Ga", 0.667, 0.6664, 0.0504], ["Ga", 0.8328, 0.0005, 0.0515], ["Ga", 0.6662, 0.1675, 0.051], ["Ga", 0.8345, 0.5006, 0.0502], ["Ga", 0.999, 0.8325, 0.0502], ["Ga", 0.0002, 0.3333, 0.0504], ["N", 0.0, 0.5, 0.0631], ["N", 0.1667, 0.8333, 0.0631], ["N", 0.0, 0.0, 0.0631], ["N", 0.1667, 0.3333, 0.0631], ["N", 0.3333, 0.6667, 0.0631], ["N", 0.3333, 0.1667, 0.0631], ["N", 0.5, 0.5, 0.0631], ["N", 0.6667, 0.8333, 0.0631], ["N", 0.5, 0.0, 0.0631], ["N", 0.6667, 0.3333, 0.0631], ["N", 0.8333, 0.6667, 0.0631], ["N", 0.8333, 0.1667, 0.0631], ["Ga", 0.0, 0.5, 0.1012], ["Ga", 0.1667, 0.8333, 0.1012], ["Ga", 0.0, 0.0, 0.1012], ["Ga", 0.1667, 0.3333, 0.1012], ["Ga", 0.3333, 0.6667, 0.1012], ["Ga", 0.3333, 0.1667, 0.1012], ["Ga", 0.5, 0.5, 0.1012], ["Ga", 0.6667, 0.8333, 0.1012], ["Ga", 0.5, 0.0, 0.1012], ["Ga", 0.6667, 0.3333, 0.1012], ["Ga", 0.8333, 0.6667, 0.1012], ["Ga", 0.8333, 0.1667, 0.1012], ["N", 0.1667, 0.6667, 0.1136], ["N", 0.3333, 1.0, 0.1136], ["N", 0.1667, 0.1667, 0.1136], ["N", 0.3333, 0.5, 0.1136], ["N", 0.5, 0.8333, 0.1136], ["N", 0.5, 0.3333, 0.1136], ["N", 0.6667, 0.6667, 0.1136], ["N", 0.8333, 1.0, 0.1136], ["N", 0.6667, 0.1667, 0.1136], ["N", 0.8333, 0.5, 0.1136], ["N", 0.0, 0.8333, 0.1136], ["N", 1.0, 0.3333, 0.1136], ["Ga", 0.1667, 0.6667, 0.1518], ["Ga", 0.3333, 1.0, 0.1518], ["Ga", 0.1667, 0.1667, 0.1518], ["Ga", 0.3333, 0.5, 0.1518], ["Ga", 0.5, 0.8333, 0.1518], ["Ga", 0.5, 0.3333, 0.1518], ["Ga", 0.6667, 0.6667, 0.1518], ["Ga", 0.8333, 1.0, 0.1518], ["Ga", 0.6667, 0.1667, 0.1518], ["Ga", 0.8333, 0.5, 0.1518], ["Ga", 0.0, 0.8333, 0.1518], ["Ga", 1.0, 0.3333, 0.1518], ["N", 0.0, 0.5, 0.1642], ["N", 0.1667, 0.8333, 0.1642], ["N", 0.0, 0.0, 0.1642], ["N", 0.1667, 0.3333, 0.1642], ["N", 0.3333, 0.6667, 0.1642], ["N", 0.3333, 0.1667, 0.1642], ["N", 0.5, 0.5, 0.1642], ["N", 0.6667, 0.8333, 0.1642], ["N", 0.5, 0.0, 0.1642], ["N", 0.6667, 0.3333, 0.1642], ["N", 0.8333, 0.6667, 0.1642], ["N", 0.8333, 0.1667, 0.1642], ["Ga", 0.0, 0.5, 0.2023], ["Ga", 0.1667, 0.8333, 0.2023], ["Ga", 0.0, 0.0, 0.2023], ["Ga", 0.1667, 0.3333, 0.2023], ["Ga", 0.3333, 0.6667, 0.2023], ["Ga", 0.3333, 0.1667, 0.2023], ["Ga", 0.5, 0.5, 0.2023], ["Ga", 0.6667, 0.8333, 0.2023], ["Ga", 0.5, 0.0, 0.2023], ["Ga", 0.6667, 0.3333, 0.2023], ["Ga", 0.8333, 0.6667, 0.2023], ["Ga", 0.8333, 0.1667, 0.2023], ["N", 0.1667, 0.6667, 0.2148], ["N", 0.3333, 1.0, 0.2148], ["N", 0.1667, 0.1667, 0.2148], ["N", 0.3333, 0.5, 0.2148], ["N", 0.5, 0.8333, 0.2148], ["N", 0.5, 0.3333, 0.2148], ["N", 0.6667, 0.6667, 0.2148], ["N", 0.8333, 1.0, 0.2148], ["N", 0.6667, 0.1667, 0.2148], ["N", 0.8333, 0.5, 0.2148], ["N", 0.0, 0.8333, 0.2148], ["N", 1.0, 0.3333, 0.2148], ["H", 0.3333, 1.0, 0.2347], ["H", 0.1667, 0.1667, 0.2347], ["H", 0.3333, 0.5, 0.2347], ["H", 0.5, 0.8333, 0.2347], ["H", 0.6667, 0.6667, 0.2347], ["H", 0.6667, 0.1667, 0.2347], ["H", 0.8333, 0.5, 0.2347], ["H", 0.0, 0.8333, 0.2347], ["H", 1.0, 0.3333, 0.2347], ["O", 0.8354, 0.8282, 0.9328], ["B", 0.1309, 0.5332, 0.6758], ["B", 0.6201, 0.7535, 0.8804], ["B", 0.2808, 0.5569, 0.5919], ["O", 0.2756, 0.4165, 0.8476], ["O", 0.7973, 0.2945, 0.6187], ["Ca", 0.7345, 0.5647, 0.8511], ["B", 0.8037, 0.3497, 0.5938], ["B", 0.8118, 0.1708, 0.7007], ["O", 0.7896, 0.0854, 0.579], ["O", 0.382, 0.9631, 0.7515], ["O", 0.3436, 0.306, 0.9341], ["O", 0.6823, 0.3194, 0.582], ["O", 0.4597, 0.9526, 0.5811], ["B", 0.0467, 0.5948, 0.7137], ["B", 0.1915, 0.7196, 0.8065], ["B", 0.8868, 0.4833, 0.6762], ["O", 0.2005, 0.0457, 0.9298], ["O", 0.9497, 0.9851, 0.9662], ["B", 0.7097, 0.4811, 0.9487], ["Ca", 0.3797, 0.2697, 0.8574], ["O", 0.3819, 0.9132, 0.9122], ["B", 0.2961, 0.969, 0.6691], ["O", 0.7123, 0.73, 0.8725], ["O", 0.2383, 0.5382, 0.6613], ["O", 0.2186, 0.3428, 0.9666], ["O", 0.5405, 0.992, 0.966], ["O", 0.8024, 0.6255, 0.9582], ["B", 0.901, 0.7497, 0.7945], ["B", 0.2074, 0.3575, 0.87], ["O", 0.9629, 0.2513, 0.8405], ["B", 0.3155, 0.6325, 0.6419], ["Ca", 0.5754, 0.9237, 0.6754], ["B", 0.1341, 0.4209, 0.9112], ["O", 0.6934, 0.8412, 0.9657], ["Ca", 0.6142, 0.0744, 0.8874], ["B", 0.811, 0.8761, 0.6621], ["O", 0.2058, 0.84, 0.5819], ["O", 0.7909, 0.1605, 0.9667], ["O", 0.4244, 0.0348, 0.6721], ["O", 0.2979, 0.6579, 0.9653], ["O", 0.1946, 0.4539, 0.8867], ["O", 0.8289, 0.0792, 0.876], ["O", 0.2538, 0.8094, 0.8723], ["B", 0.3495, 0.1305, 0.607], ["O", 0.4456, 0.2461, 0.7856], ["O", 0.1776, 0.2291, 0.8782], ["B", 0.8597, 0.7187, 0.9348], ["O", 0.1888, 0.4283, 0.5815], ["O", 0.8981, 0.1586, 0.6309], ["O", 0.767, 0.8775, 0.638], ["Ca", 0.8859, 0.9528, 0.722], ["Ca", 0.0058, 0.0666, 0.9027], ["B", 0.7791, 0.1611, 0.6278], ["B", 0.4483, 0.9333, 0.7351], ["O", 0.6151, 0.6549, 0.607], ["O", 0.3841, 0.2245, 0.6274], ["Ca", 0.1287, 0.8633, 0.7494], ["O", 0.0403, 0.8955, 0.7059], ["Ca", 0.0104, 0.0446, 0.6265], ["B", 0.8062, 0.2764, 0.7892], ["O", 0.1929, 0.5411, 0.9273], ["Ca", 0.05, 0.3802, 0.6242], ["O", 0.3907, 0.0557, 0.8774], ["B", 0.3313, 0.9167, 0.8888], ["O", 0.648, 0.0649, 0.6349], ["O", 0.0432, 0.5007, 0.9639], ["O", 0.1634, 0.9003, 0.6667], ["O", 0.8133, 0.6863, 0.5819], ["O", 0.347, 0.0085, 0.6136], ["O", 0.6817, 0.0391, 0.9284], ["B", 0.7244, 0.7238, 0.5904], ["O", 0.6677, 0.473, 0.924], ["O", 0.5844, 0.3954, 0.8806], ["O", 0.9551, 0.898, 0.6623], ["O", 0.6837, 0.1745, 0.7868], ["O", 0.9369, 0.652, 0.8721], ["O", 0.8981, 0.7217, 0.8186], ["B", 0.6703, 0.0621, 0.9536], ["O", 0.4719, 0.4874, 0.965], ["O", 0.4863, 0.4541, 0.5803], ["O", 0.721, 0.1699, 0.6857], ["O", 0.5183, 0.0317, 0.8421], ["B", 0.294, 0.1744, 0.9406], ["O", 0.7688, 0.4418, 0.664], ["O", 0.9271, 0.3789, 0.7922], ["Ca", 0.8598, 0.3203, 0.9339], ["O", 0.6997, 0.2942, 0.9045], ["Ca", 0.1263, 0.3922, 0.8101], ["O", 0.3877, 0.6659, 0.5793], ["B", 0.4312, 0.6214, 0.8101], ["O", 0.7228, 0.8482, 0.5802], ["B", 0.9625, 0.7449, 0.8912], ["B", 0.2149, 0.9856, 0.953], ["B", 0.4081, 0.0415, 0.8497], ["B", 0.3463, 0.3878, 0.956], ["O", 0.5498, 0.4097, 0.8235], ["B", 0.3265, 0.3157, 0.6271], ["B", 0.1749, 0.5635, 0.9529], ["O", 0.4956, 0.7044, 0.8287], ["Ca", 0.3238, 0.6578, 0.8598], ["B", 0.5099, 0.5164, 0.6036], ["O", 0.0787, 0.0529, 0.7501], ["O", 0.8971, 0.1597, 0.7153], ["Ca", 0.6078, 0.2418, 0.6511], ["O", 0.0323, 0.2956, 0.9183], ["O", 0.4272, 0.4564, 0.6248], ["O", 0.3161, 0.056, 0.834], ["O", 0.6902, 0.3726, 0.964], ["B", 0.8954, 0.1635, 0.8576], ["O", 0.0771, 0.6647, 0.7355], ["O", 0.1598, 0.8634, 0.964], ["B", 0.0443, 0.8949, 0.6806], ["O", 0.7518, 0.8738, 0.6852], ["Ca", 0.5695, 0.8624, 0.6121], ["O", 0.9091, 0.7835, 0.7711], ["O", 0.0203, 0.8837, 0.8867], ["O", 0.1917, 0.2669, 0.6302], ["O", 0.3113, 0.152, 0.5833], ["O", 0.3175, 0.1217, 0.9649], ["O", 0.3559, 0.5389, 0.7926], ["B", 0.6477, 0.3817, 0.9019], ["B", 0.4998, 0.3349, 0.8032], ["O", 0.1012, 0.2083, 0.7876], ["O", 0.1774, 0.6285, 0.8229], ["Ca", 0.4533, 0.0485, 0.7965], ["Ca", 0.4719, 0.8098, 0.9333], ["O", 0.1523, 0.5811, 0.7003], ["O", 0.9366, 0.4328, 0.5838], ["O", 0.2546, 0.5802, 0.6172], ["O", 0.2082, 0.8245, 0.794], ["Ca", 0.1001, 0.8437, 0.848], ["B", 0.3343, 0.9289, 0.5914], ["B", 0.835, 0.9933, 0.5809], ["O", 0.9173, 0.5363, 0.7012], ["B", 0.0933, 0.1343, 0.7687], ["O", 0.5156, 0.9053, 0.7189], ["O", 0.0027, 0.4774, 0.6634], ["O", 0.425, 0.7579, 0.6455], ["B", 0.8241, 0.8895, 0.9559], ["O", 0.5251, 0.7746, 0.8897], ["O", 0.9303, 0.6898, 0.9176], ["O", 0.9678, 0.0173, 0.5815]]}, "structure_after_r2scan": {"lattice_angstrom": [[9.567, 5.524, 0.0], [-9.567, 5.524, 0.0], [0.0, 0.0, 51.343]], "sites_fractional": [["Ga", 0.9923, 0.4928, 0.5493], ["Ga", 0.1698, 0.8317, 0.5464], ["Ga", 0.0053, 0.0044, 0.5465], ["Ga", 0.1714, 0.3462, 0.5488], ["Ga", 0.3387, 0.6669, 0.5454], ["Ga", 0.3354, 0.1673, 0.5481], ["Ga", 0.4995, 0.4958, 0.5464], ["Ga", 0.6694, 0.8338, 0.5423], ["Ga", 0.4965, 0.9984, 0.546], ["Ga", 0.6683, 0.3339, 0.5476], ["Ga", 0.8339, 0.6698, 0.5468], ["Ga", 0.8294, 0.162, 0.5446], ["N", 0.1641, 0.6594, 0.5354], ["N", 0.3321, 0.0012, 0.5333], ["N", 0.1704, 0.1749, 0.5361], ["N", 0.3371, 0.5002, 0.5331], ["N", 0.5032, 0.8353, 0.5333], ["N", 0.5017, 0.3304, 0.5344], ["N", 0.6653, 0.6646, 0.5336], ["N", 0.8375, 0.9982, 0.5319], ["N", 0.6639, 0.1649, 0.5338], ["N", 0.8338, 0.5037, 0.5346], ["N", 0.0034, 0.8358, 0.535], ["N", 0.9985, 0.331, 0.5349], ["Ga", 0.1653, 0.6648, 0.4967], ["Ga", 0.3332, 0.0009, 0.4959], ["Ga", 0.1679, 0.1689, 0.4971], ["Ga", 0.3337, 0.4993, 0.4958], ["Ga", 0.4999, 0.8339, 0.4953], ["Ga", 0.5003, 0.3322, 0.4965], ["Ga", 0.6661, 0.6651, 0.4956], ["Ga", 0.8347, 0.0004, 0.4948], ["Ga", 0.6657, 0.1666, 0.496], ["Ga", 0.8336, 0.5003, 0.4966], ["Ga", 0.0005, 0.8338, 0.4964], ["Ga", 0.0007, 0.3338, 0.4966], ["N", 0.0, 0.5, 0.4834], ["N", 0.1667, 0.8333, 0.4834], ["N", 0.0, 0.0, 0.4834], ["N", 0.1667, 0.3333, 0.4834], ["N", 0.3333, 0.6667, 0.4834], ["N", 0.3333, 0.1667, 0.4834], ["N", 0.5, 0.5, 0.4834], ["N", 0.6667, 0.8333, 0.4834], ["N", 0.5, 0.0, 0.4834], ["N", 0.6667, 0.3333, 0.4834], ["N", 0.8333, 0.6667, 0.4834], ["N", 0.8333, 0.1667, 0.4834], ["Ga", 0.0, 0.5, 0.4453], ["Ga", 0.1667, 0.8333, 0.4453], ["Ga", 0.0, 0.0, 0.4453], ["Ga", 0.1667, 0.3333, 0.4453], ["Ga", 0.3333, 0.6667, 0.4453], ["Ga", 0.3333, 0.1667, 0.4453], ["Ga", 0.5, 0.5, 0.4453], ["Ga", 0.6667, 0.8333, 0.4453], ["Ga", 0.5, 0.0, 0.4453], ["Ga", 0.6667, 0.3333, 0.4453], ["Ga", 0.8333, 0.6667, 0.4453], ["Ga", 0.8333, 0.1667, 0.4453], ["N", 0.1667, 0.6667, 0.4328], ["N", 0.3333, 1.0, 0.4328], ["N", 0.1667, 0.1667, 0.4328], ["N", 0.3333, 0.5, 0.4328], ["N", 0.5, 0.8333, 0.4328], ["N", 0.5, 0.3333, 0.4328], ["N", 0.6667, 0.6667, 0.4328], ["N", 0.8333, 1.0, 0.4328], ["N", 0.6667, 0.1667, 0.4328], ["N", 0.8333, 0.5, 0.4328], ["N", 0.0, 0.8333, 0.4328], ["N", 1.0, 0.3333, 0.4328], ["Ga", 0.1667, 0.6667, 0.3947], ["Ga", 0.3333, 1.0, 0.3947], ["Ga", 0.1667, 0.1667, 0.3947], ["Ga", 0.3333, 0.5, 0.3947], ["Ga", 0.5, 0.8333, 0.3947], ["Ga", 0.5, 0.3333, 0.3947], ["Ga", 0.6667, 0.6667, 0.3947], ["Ga", 0.8333, 1.0, 0.3947], ["Ga", 0.6667, 0.1667, 0.3947], ["Ga", 0.8333, 0.5, 0.3947], ["Ga", 0.0, 0.8333, 0.3947], ["Ga", 1.0, 0.3333, 0.3947], ["N", 0.0, 0.5, 0.3823], ["N", 0.1667, 0.8333, 0.3823], ["N", 0.0, 0.0, 0.3823], ["N", 0.1667, 0.3333, 0.3823], ["N", 0.3333, 0.6667, 0.3823], ["N", 0.3333, 0.1667, 0.3823], ["N", 0.5, 0.5, 0.3823], ["N", 0.6667, 0.8333, 0.3823], ["N", 0.5, 0.0, 0.3823], ["N", 0.6667, 0.3333, 0.3823], ["N", 0.8333, 0.6667, 0.3823], ["N", 0.8333, 0.1667, 0.3823], ["Ga", 0.0, 0.5, 0.3441], ["Ga", 0.1667, 0.8333, 0.3441], ["Ga", 0.0, 0.0, 0.3441], ["Ga", 0.1667, 0.3333, 0.3441], ["Ga", 0.3333, 0.6667, 0.3441], ["Ga", 0.3333, 0.1667, 0.3441], ["Ga", 0.5, 0.5, 0.3441], ["Ga", 0.6667, 0.8333, 0.3441], ["Ga", 0.5, 0.0, 0.3441], ["Ga", 0.6667, 0.3333, 0.3441], ["Ga", 0.8333, 0.6667, 0.3441], ["Ga", 0.8333, 0.1667, 0.3441], ["N", 0.1667, 0.6667, 0.3317], ["N", 0.3333, 1.0, 0.3317], ["N", 0.1667, 0.1667, 0.3317], ["N", 0.3333, 0.5, 0.3317], ["N", 0.5, 0.8333, 0.3317], ["N", 0.5, 0.3333, 0.3317], ["N", 0.6667, 0.6667, 0.3317], ["N", 0.8333, 1.0, 0.3317], ["N", 0.6667, 0.1667, 0.3317], ["N", 0.8333, 0.5, 0.3317], ["N", 0.0, 0.8333, 0.3317], ["N", 1.0, 0.3333, 0.3317], ["H", 0.3333, 1.0, 0.3118], ["H", 0.1667, 0.1667, 0.3118], ["H", 0.3333, 0.5, 0.3118], ["H", 0.5, 0.8333, 0.3118], ["H", 0.6667, 0.6667, 0.3118], ["H", 0.6667, 0.1667, 0.3118], ["H", 0.8333, 0.5, 0.3118], ["H", 0.0, 0.8333, 0.3118], ["H", 1.0, 0.3333, 0.3118], ["Ga", 0.0061, 0.5024, 0.999], ["Ga", 0.1658, 0.8363, 0.9998], ["Ga", 0.9907, 0.9997, 0.0004], ["Ga", 0.17, 0.3354, 0.0005], ["Ga", 0.3291, 0.6678, 0.0009], ["Ga", 0.3325, 0.1645, 0.0017], ["Ga", 0.4946, 0.502, 0.0], ["Ga", 0.6662, 0.8358, 0.001], ["Ga", 0.5048, 0.0019, 0.0002], ["Ga", 0.6681, 0.3384, 0.9988], ["Ga", 0.8311, 0.6641, 0.9979], ["Ga", 0.828, 0.1674, 0.0009], ["N", 0.1641, 0.6712, 0.0129], ["N", 0.3353, 0.9991, 0.0124], ["N", 0.1636, 0.1629, 0.0122], ["N", 0.332, 0.5036, 0.0137], ["N", 0.4983, 0.8316, 0.0128], ["N", 0.4987, 0.3345, 0.0117], ["N", 0.6669, 0.6652, 0.0114], ["N", 0.8289, 0.003, 0.014], ["N", 0.6641, 0.1733, 0.0132], ["N", 0.8381, 0.5033, 0.0111], ["N", 0.995, 0.8317, 0.0113], ["N", 0.0007, 0.333, 0.0118], ["Ga", 0.1661, 0.6672, 0.0506], ["Ga", 0.3339, 0.9993, 0.0506], ["Ga", 0.1658, 0.1661, 0.0505], ["Ga", 0.3334, 0.5008, 0.051], ["Ga", 0.4997, 0.8329, 0.0506], ["Ga", 0.5005, 0.3337, 0.0502], ["Ga", 0.6671, 0.6663, 0.0501], ["Ga", 0.8328, 0.0007, 0.0512], ["Ga", 0.6661, 0.1678, 0.0507], ["Ga", 0.8344, 0.5008, 0.0498], ["Ga", 0.9988, 0.8324, 0.05], ["Ga", 0.0001, 0.3333, 0.0502], ["N", 0.0, 0.5, 0.0631], ["N", 0.1667, 0.8333, 0.0631], ["N", 0.0, 0.0, 0.0631], ["N", 0.1667, 0.3333, 0.0631], ["N", 0.3333, 0.6667, 0.0631], ["N", 0.3333, 0.1667, 0.0631], ["N", 0.5, 0.5, 0.0631], ["N", 0.6667, 0.8333, 0.0631], ["N", 0.5, 0.0, 0.0631], ["N", 0.6667, 0.3333, 0.0631], ["N", 0.8333, 0.6667, 0.0631], ["N", 0.8333, 0.1667, 0.0631], ["Ga", 0.0, 0.5, 0.1012], ["Ga", 0.1667, 0.8333, 0.1012], ["Ga", 0.0, 0.0, 0.1012], ["Ga", 0.1667, 0.3333, 0.1012], ["Ga", 0.3333, 0.6667, 0.1012], ["Ga", 0.3333, 0.1667, 0.1012], ["Ga", 0.5, 0.5, 0.1012], ["Ga", 0.6667, 0.8333, 0.1012], ["Ga", 0.5, 0.0, 0.1012], ["Ga", 0.6667, 0.3333, 0.1012], ["Ga", 0.8333, 0.6667, 0.1012], ["Ga", 0.8333, 0.1667, 0.1012], ["N", 0.1667, 0.6667, 0.1136], ["N", 0.3333, 1.0, 0.1136], ["N", 0.1667, 0.1667, 0.1136], ["N", 0.3333, 0.5, 0.1136], ["N", 0.5, 0.8333, 0.1136], ["N", 0.5, 0.3333, 0.1136], ["N", 0.6667, 0.6667, 0.1136], ["N", 0.8333, 1.0, 0.1136], ["N", 0.6667, 0.1667, 0.1136], ["N", 0.8333, 0.5, 0.1136], ["N", 0.0, 0.8333, 0.1136], ["N", 1.0, 0.3333, 0.1136], ["Ga", 0.1667, 0.6667, 0.1518], ["Ga", 0.3333, 1.0, 0.1518], ["Ga", 0.1667, 0.1667, 0.1518], ["Ga", 0.3333, 0.5, 0.1518], ["Ga", 0.5, 0.8333, 0.1518], ["Ga", 0.5, 0.3333, 0.1518], ["Ga", 0.6667, 0.6667, 0.1518], ["Ga", 0.8333, 1.0, 0.1518], ["Ga", 0.6667, 0.1667, 0.1518], ["Ga", 0.8333, 0.5, 0.1518], ["Ga", 0.0, 0.8333, 0.1518], ["Ga", 1.0, 0.3333, 0.1518], ["N", 0.0, 0.5, 0.1642], ["N", 0.1667, 0.8333, 0.1642], ["N", 0.0, 0.0, 0.1642], ["N", 0.1667, 0.3333, 0.1642], ["N", 0.3333, 0.6667, 0.1642], ["N", 0.3333, 0.1667, 0.1642], ["N", 0.5, 0.5, 0.1642], ["N", 0.6667, 0.8333, 0.1642], ["N", 0.5, 0.0, 0.1642], ["N", 0.6667, 0.3333, 0.1642], ["N", 0.8333, 0.6667, 0.1642], ["N", 0.8333, 0.1667, 0.1642], ["Ga", 0.0, 0.5, 0.2023], ["Ga", 0.1667, 0.8333, 0.2023], ["Ga", 0.0, 0.0, 0.2023], ["Ga", 0.1667, 0.3333, 0.2023], ["Ga", 0.3333, 0.6667, 0.2023], ["Ga", 0.3333, 0.1667, 0.2023], ["Ga", 0.5, 0.5, 0.2023], ["Ga", 0.6667, 0.8333, 0.2023], ["Ga", 0.5, 0.0, 0.2023], ["Ga", 0.6667, 0.3333, 0.2023], ["Ga", 0.8333, 0.6667, 0.2023], ["Ga", 0.8333, 0.1667, 0.2023], ["N", 0.1667, 0.6667, 0.2148], ["N", 0.3333, 1.0, 0.2148], ["N", 0.1667, 0.1667, 0.2148], ["N", 0.3333, 0.5, 0.2148], ["N", 0.5, 0.8333, 0.2148], ["N", 0.5, 0.3333, 0.2148], ["N", 0.6667, 0.6667, 0.2148], ["N", 0.8333, 1.0, 0.2148], ["N", 0.6667, 0.1667, 0.2148], ["N", 0.8333, 0.5, 0.2148], ["N", 0.0, 0.8333, 0.2148], ["N", 1.0, 0.3333, 0.2148], ["H", 0.3333, 1.0, 0.2347], ["H", 0.1667, 0.1667, 0.2347], ["H", 0.3333, 0.5, 0.2347], ["H", 0.5, 0.8333, 0.2347], ["H", 0.6667, 0.6667, 0.2347], ["H", 0.6667, 0.1667, 0.2347], ["H", 0.8333, 0.5, 0.2347], ["H", 0.0, 0.8333, 0.2347], ["H", 1.0, 0.3333, 0.2347], ["O", 0.822, 0.8247, 0.9319], ["B", 0.1394, 0.537, 0.6792], ["B", 0.6076, 0.761, 0.8748], ["B", 0.2744, 0.5501, 0.5932], ["O", 0.2904, 0.4452, 0.8471], ["O", 0.8108, 0.2954, 0.6185], ["Ca", 0.7343, 0.5661, 0.8484], ["B", 0.813, 0.3546, 0.5941], ["B", 0.8212, 0.1501, 0.7052], ["O", 0.786, 0.0862, 0.5779], ["O", 0.3982, 0.9192, 0.7566], ["O", 0.3376, 0.3033, 0.9336], ["O", 0.6891, 0.3187, 0.5824], ["O", 0.4464, 0.9505, 0.5804], ["B", 0.0613, 0.6045, 0.7174], ["B", 0.1593, 0.7013, 0.8086], ["B", 0.8932, 0.4751, 0.6818], ["O", 0.2032, 0.0439, 0.9292], ["O", 0.9446, 0.9757, 0.9658], ["B", 0.7083, 0.484, 0.9477], ["Ca", 0.3778, 0.2841, 0.8516], ["O", 0.3656, 0.9038, 0.912], ["B", 0.319, 0.9473, 0.6761], ["O", 0.684, 0.7296, 0.8624], ["O", 0.2407, 0.5357, 0.6634], ["O", 0.2151, 0.343, 0.9662], ["O", 0.538, 0.9938, 0.9655], ["O", 0.8037, 0.6282, 0.9572], ["B", 0.8932, 0.7707, 0.7925], ["B", 0.2182, 0.3792, 0.869], ["O", 0.9677, 0.2847, 0.8408], ["B", 0.3205, 0.6251, 0.6436], ["Ca", 0.6115, 0.8963, 0.6775], ["B", 0.1384, 0.4333, 0.9105], ["O", 0.6878, 0.8434, 0.9655], ["Ca", 0.6139, 0.081, 0.887], ["B", 0.8503, 0.885, 0.6737], ["O", 0.1929, 0.8424, 0.5816], ["O", 0.7903, 0.1614, 0.9662], ["O", 0.448, 0.0112, 0.6745], ["O", 0.2991, 0.6611, 0.9656], ["O", 0.1999, 0.47, 0.8862], ["O", 0.8364, 0.1027, 0.8751], ["O", 0.2439, 0.8186, 0.8707], ["B", 0.354, 0.1304, 0.6078], ["O", 0.5062, 0.2131, 0.7863], ["O", 0.1845, 0.2479, 0.8757], ["B", 0.8561, 0.722, 0.9336], ["O", 0.1877, 0.4217, 0.5824], ["O", 0.9013, 0.1445, 0.625], ["O", 0.793, 0.8872, 0.6507], ["Ca", 0.9181, 0.9625, 0.7348], ["Ca", 0.0132, 0.0887, 0.9005], ["B", 0.7853, 0.1546, 0.6243], ["B", 0.4645, 0.9006, 0.7382], ["O", 0.6167, 0.6584, 0.6091], ["O", 0.3925, 0.2243, 0.628], ["Ca", 0.1605, 0.8696, 0.7538], ["O", 0.0808, 0.9225, 0.7148], ["Ca", 0.0102, 0.0282, 0.631], ["B", 0.8258, 0.1823, 0.7833], ["O", 0.1982, 0.5502, 0.9272], ["Ca", 0.0572, 0.3688, 0.6303], ["O", 0.3918, 0.061, 0.8787], ["B", 0.3232, 0.9192, 0.8884], ["O", 0.6552, 0.0599, 0.6319], ["O", 0.0439, 0.5032, 0.9635], ["O", 0.1863, 0.8837, 0.6771], ["O", 0.8087, 0.6886, 0.582], ["O", 0.3365, 0.0013, 0.6142], ["O", 0.6783, 0.0427, 0.9279], ["B", 0.7216, 0.726, 0.5916], ["O", 0.6654, 0.4767, 0.9232], ["O", 0.5846, 0.4043, 0.8791], ["O", 0.9941, 0.911, 0.6708], ["O", 0.7022, 0.0819, 0.7849], ["O", 0.9321, 0.6694, 0.8701], ["O", 0.8899, 0.7384, 0.8162], ["B", 0.668, 0.063, 0.9533], ["O", 0.469, 0.4836, 0.9646], ["O", 0.4911, 0.4636, 0.5811], ["O", 0.7465, 0.142, 0.6858], ["O", 0.5302, 0.0515, 0.8443], ["B", 0.293, 0.1727, 0.9401], ["O", 0.7708, 0.4207, 0.6707], ["O", 0.9508, 0.2788, 0.7824], ["Ca", 0.8553, 0.3201, 0.9327], ["O", 0.7009, 0.3025, 0.903], ["Ca", 0.1388, 0.3856, 0.8087], ["O", 0.3757, 0.6648, 0.5804], ["B", 0.4075, 0.6616, 0.8036], ["O", 0.7196, 0.8515, 0.5821], ["B", 0.9589, 0.7594, 0.8897], ["B", 0.2183, 0.9848, 0.9523], ["B", 0.4141, 0.0547, 0.8511], ["B", 0.3426, 0.3854, 0.9556], ["O", 0.5636, 0.397, 0.8206], ["B", 0.3312, 0.3112, 0.6288], ["B", 0.1765, 0.5681, 0.9528], ["O", 0.4526, 0.7657, 0.8191], ["Ca", 0.3081, 0.6668, 0.8576], ["B", 0.512, 0.519, 0.6051], ["O", 0.1381, 0.0725, 0.7633], ["O", 0.8953, 0.1513, 0.7238], ["Ca", 0.6247, 0.2216, 0.656], ["O", 0.0353, 0.3075, 0.9171], ["O", 0.4278, 0.4531, 0.6258], ["O", 0.3224, 0.0643, 0.8349], ["O", 0.6886, 0.3752, 0.9632], ["B", 0.9015, 0.1932, 0.8574], ["O", 0.0901, 0.6649, 0.7402], ["O", 0.1634, 0.8635, 0.9638], ["B", 0.0795, 0.9062, 0.6897], ["O", 0.7953, 0.8771, 0.6973], ["Ca", 0.5439, 0.8587, 0.6105], ["O", 0.9044, 0.8079, 0.7691], ["O", 0.0129, 0.8983, 0.8858], ["O", 0.1958, 0.2576, 0.6331], ["O", 0.3241, 0.1565, 0.5835], ["O", 0.3179, 0.1227, 0.9646], ["O", 0.3507, 0.5549, 0.7897], ["B", 0.6463, 0.388, 0.9002], ["B", 0.5363, 0.307, 0.8027], ["O", 0.193, 0.2098, 0.805], ["O", 0.1399, 0.5968, 0.8216], ["Ca", 0.4853, 0.003, 0.8003], ["Ca", 0.4659, 0.8099, 0.9318], ["O", 0.1696, 0.6024, 0.7022], ["O", 0.9431, 0.4443, 0.5839], ["O", 0.2536, 0.5698, 0.6191], ["O", 0.1832, 0.8162, 0.799], ["Ca", 0.0982, 0.8688, 0.8462], ["B", 0.3216, 0.9278, 0.5912], ["B", 0.8342, 0.9979, 0.5822], ["O", 0.9309, 0.5449, 0.7053], ["B", 0.1688, 0.1429, 0.784], ["O", 0.529, 0.8846, 0.7198], ["O", 0.0062, 0.4651, 0.6688], ["O", 0.4356, 0.7466, 0.6464], ["B", 0.817, 0.8859, 0.9553], ["O", 0.5223, 0.7875, 0.8868], ["O", 0.9304, 0.7004, 0.9161], ["O", 0.9653, 0.0174, 0.5822]]}, "definitions": "The barrier for holes is the channel's valence edge less the insulator's, and that for electrons is the insulator's conduction edge less the channel's. By our own rule, the glass's valence edge passes over one filled level for every 20 anions, which in oxides usually puts it 0.2 to 0.7 eV under the highest, and with nitrogen can put it further. Its conduction edge passes over up to as many empty levels that are spread over fewer than ten atoms.", "run_times": ["r²SCAN and HSE06 on the channel's crystal (4 atoms): 11 s on 16 vCPUs (Intel Xeon).", "melt, quench and vibrations of the glass with PET-MAD, 6 runs (127 atoms): 3,410 to 4,682 s each on 4 vCPUs (AMD EPYC).", "r²SCAN relaxation of the glass in the DFT code, 6 runs (127 atoms): 253 to 1,077 s each on 16 vCPUs (AMD EPYC, Intel Xeon).", "levels of the glass in the DFT code, once with HSE06 and twice with dielectric-dependent PBE0, 6 runs (127 atoms): 277 to 637 s each on 16 vCPUs (AMD EPYC, Intel Xeon).", "melt and quench of the insulator on the channel with PET-MAD, 10 runs (311 atoms): 956 to 3,292 s each on 16 vCPUs (AMD EPYC, Intel Xeon).", "r²SCAN relaxation of the stack in the DFT code, 10 runs (401 atoms): 526 to 1,733 s each on 16 vCPUs (AMD EPYC, Intel Xeon)."]}